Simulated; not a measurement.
{"formula": "Nb3Ge", "space_group": "Pm-3n", "property": "sound speeds, the Debye temperature, and rough estimates of the thermal conductivity", "method": {"name": "Christoffel's equation for sound, starting from the crystal as relaxed in LDA", "program": "dft", "run_in": "LDA", "by_quantity": ["Debye temperature, longitudinal speed of sound, transverse speed of sound: LDA, from the elastic constants"], "in_general": "The elastic constants, from strained cells in the ground state's own method, give the speeds and the Debye temperature. Cahill's model gives the conductivity of a glass, and Slack's formula a rough one for the crystal, with no scattering calculated and the anharmonicity guessed from Poisson's ratio. In our test on 51 measured crystals, with r²SCAN's elastic constants, Slack's was typically off by a factor of 2.6, either way. The ground state's own program gives the stresses. Our own scripts fit the elastic constants to them, and apply the published formulas."}, "structure": {"cell": {"a": 5.069}, "sites": [["Nb", "6c", 0.25, 0, 0.5], ["Ge", "2a", 0, 0, 0]], "relaxed_in": "LDA", "starting_structure": "a calculated one from the Materials Project"}, "values": {"longitudinal_sound_speed_of_a_polycrystal_in_km/s": 5.7, "shear_sound_speed_of_a_polycrystal_in_km/s": 2.81, "Debye_mean_of_the_sound_speeds_in_km/s": 3.15, "highest_sound_speed_in_any_direction_in_km/s": 5.77, "lowest_sound_speed_in_any_direction_in_km/s": 2.74, "acoustic_impedance_of_a_polycrystal_in_MRayl": 51.1, "Debye_temperature_from_the_elastic_constants_in_K": 370, "least_lattice_thermal_conductivity_at_300_K_by_Cahill's_model_in_W/(m_K)": 0.87, "lattice_thermal_conductivity_at_300_K_by_Slack's_formula_in_W/(m_K)": null}, "notes_on_the_results": {"notes": ["Sound, from the elastic constants by the DFT code's LDA: in a polycrystal 5.70 km/s lengthwise and 2.81 in shear, from a bulk modulus of 197 GPa, a shear modulus of 70.6 GPa and a density of 8.96 g/cm³. Its acoustic impedance is 51.1 MRayl.", "The three waves' speeds in km/s are 5.77, 2.74 and 2.74 along a. Over all directions they range from 2.74 to 5.77.", "Debye temperature: 370 K, from a mean speed of 3.15 km/s, which is over the single crystal's directions and weights the slowest waves most.", "Cahill's model gives 0.87 W/(m K) at 300 K for the conductivity that its lattice would have as a glass, which is roughly the least that it could have.", "In LDA it is a metal, whose electrons carry and scatter heat, so Slack's estimate is left out."]}, "run_times": {"this_calculation": ["LDA relaxation in a fixed cell for the elastic constants, 2 runs (8 atoms, 14×14×14 k-mesh): 38 s (4 steps) and 81 s (7 steps) on 16 vCPUs."]}}